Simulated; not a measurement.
{"formula": "La4SeS3", "space_group": "Pm-3m", "property": "Bader charges", "method": {"name": "r²SCAN+rVV10, with Bader's analysis of the density", "program": "our DFT code", "known_error": "In our tests on over 100 crystals, our DFT code's and VASP's mean charges of an element differed by 0.01 e in the median, and by about 0.3 e at most, in perchlorates, where our DFT code's match a calculation with all the electrons."}, "notes": ["A Bader charge is not an oxidation state: in a salt it's usually smaller, and in an alloy it also counts how the atoms share the space.", "Our own script averages the atoms' charges, and gives any maximum of the density on a bond between two like atoms of a non-metal or metalloid to those atoms.", "Electrons between the atoms, as in an electride, count as an atom's unless the density has a maximum there."], "caution": "The crystal's structure or ground state is in some doubt; see the notes after the results.", "structure": {"cell": {"a": 5.925}, "sites": [["La", "1a", 0, 0, 0], ["La", "3c", 0, 0.5, 0.5], ["Se", "1b", 0.5, 0.5, 0.5], ["S", "3d", 0.5, 0, 0]], "relaxed_in": "r²SCAN+rVV10", "starting_structure": "a calculated one from the Alexandria database"}, "values": {"mean_charges_e": {"La": 1.57, "Se": -1.54, "S": -1.57}, "mean_basin_volumes_Å3": {"La": 22.8, "Se": 30.7, "S": 28.7}}, "ground_state": {"method": "r²SCAN+rVV10", "program": "our DFT code", "energy_above_hull_meV_per_atom": 17, "magnetic_order": "none"}, "notes_on_the_results": {"notes": ["The remaining notes are on the crystal's structure and ground state.", "Another structure of this formula, one from Alexandria in space group Cmmm, lies 13 meV per atom below the crystal."]}, "run_times": {"this_property": ["Our DFT code, r²SCAN+rVV10 single point with Bader charges (8 atoms, 500 k-points): 21 s on 4 vCPUs (Intel Xeon)."]}}